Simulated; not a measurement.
{"formula": "NiIn2SnO6", "space_group": "R3", "property": "magnetic ground state among collinear orders", "method": {"name": "r²SCAN+U (U = 2.4 eV on Ni)", "program": "dft", "known_error": "On oxides and halides with a U in our tests, it told rightly whether a magnet has a net moment or is an antiferromagnet in 158 of 184, missed measured ordered moments by 0.3 μB on average, and gave an order to 10 of 11 that really have none. Its competing phases and elements may have used one too. Put on one zero, their energies agreed within 0.13 meV per atom in nine of ten, but about one magnetic run in fifty ended in another state."}, "notes": ["The moments are spins alone, and a site's is that within a sphere whose radius is about 0.4 of its atom's shortest bond.", "A label such as O1 counts that element's sites, in the structure's order.", "The values with spin–orbit coupling rest on a further run, with no atom moved and the spins started along c. All the others leave it out.", "In our tests on oxides of divalent Mn or Ni, the gap in r²SCAN with a U was mostly too narrow, by up to 1.8 eV."], "caution": "Some of these results are doubtful; see the notes after them.", "structure": {"cell": {"a": 5.378, "c": 14.243}, "sites": [["Ni", "3a", 0, 0, 0], ["In", "3a", 0, 0, 0.2129], ["In", "3a", 0, 0, 0.7122], ["Sn", "3a", 0, 0, 0.5009], ["O", "9b", 0.0183, 0.7137, 0.5996], ["O", "9b", 0.0218, 0.3111, 0.1007]], "relaxed_in": "r²SCAN+U (U = 2.4 eV on Ni)", "starting_structure": "a calculated one from the Alexandria database"}, "values": {"magnetic_order": "antiferromagnetic", "kind_of_order_is_decided_in_this_method": true, "net_moment_μB_per_formula_unit": 0.0, "site_moments_μB": {"Ni": [1.71, -1.71], "O1": [0.03, -0.03]}, "with_spin_orbit": {"sizes_of_spin_moments_μB": {"Ni": 1.71}}, "without_it_on_the_same_k_points": {"sizes_of_spin_moments_μB": {"Ni": 1.71}}, "list_of_orders": [{"order": "the ground state's order (spins opposed in none of the Ni–Ni pairs at 5.38 Å and all at 5.67 Å)", "energy_meV_per_magnetic_atom": -1.5}, {"order": "spins opposed in 2/3 of the Ni–Ni pairs at 5.38 Å and 2/3 at 5.67 Å", "energy_meV_per_magnetic_atom": -1.2}, {"order": "spins opposed in 2/3 of the Ni–Ni pairs at 5.38 Å and 1/3 at 5.67 Å", "energy_meV_per_magnetic_atom": -0.6}, {"order": "parallel spins", "energy_meV_per_magnetic_atom": 0}]}, "ground_state": {"method": "r²SCAN+U", "program": "dft", "energy_above_hull_meV_per_atom": 39}, "notes_on_the_results": {"notes": ["By their coarse meshes of k-points, the list's energies can be several meV off.", "Spins are parallel out to 5.38 Å, and opposed in all of the Ni–Ni pairs at 5.67 Å and in all at 7.82 Å. The spins form alternating (001) layers, 4.7 Å apart.", "This is the lowest state found from five collinear starts. The list's distances and energies, per Ni, are from rougher runs with fewer k-points, on the structure relaxed from parallel spins. With the full k-points, and relaxed only where that promised a gain, this state lies 1.5 meV per Ni below parallel spins. Relaxing this order promised next to no gain, so its structure is the one to which the parallel start relaxed. The list leaves out the state without moments, which lies at +2590."]}}